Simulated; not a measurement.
{"what": "Decomposition of Al(C2H5)2(dmap) in the gas", "formula": "AlC9H22NO", "abbreviations": {"dmap": "1-dimethylamino-2-propoxide, C5H12NO"}, "about": "The first step by which one uncharged molecule falls into two, in the gas, which competes with atomic layer deposition. Routes of several steps, chains of radicals, reactions between molecules and those on surfaces weren't searched, and any of them can be far faster. The molecule is a precursor, a co-reactant or a possible by-product of a cycle that deposits a conductor, and may never have been made. Formulas show which atoms are joined, and no multiple bonds.", "method": {"program": "The DFT code, in Gaussian basis sets, with all electrons and scalar relativity (X2C), but for the values that are marked as in plane waves.", "search": "The learned potential OrbMol-v2 searched each species' shapes, conformers and spins. It also ranked the breaking of every bond outside a ring, and the usual eliminations, in which an atom or group moves through a ring of up to six to another that then leaves. It sought the saddles of up to six with low products. DFT followed the loss of each ligand from a metal, and what the potential found likeliest of the rest. Retro-ene steps, those that break two bonds of a ring, and most within one alkyl group weren't searched.", "structures": "The lowest few forms of each low spin, and the saddles, were relaxed in PBE0-D3(BJ), which also gave the harmonic vibrations. That used x2c-TZVPPall on C and H, and the energies' basis on other atoms.", "energies": "Single points on those structures, each with a search for lower electronic states, in x2c-TZVPPall (quadruple zeta from K on) with added diffuse functions, and with no counterpoise correction. Open shells are unrestricted, and so is a singlet where that lowers it. Each species has the spin that is lowest in ωB97M-V, which is the main method, and a saddle has the molecule's. ωB97M(2) is a double hybrid, which can fail badly for a partly filled d shell.", "CCSD(T)": "On restricted Hartree–Fock orbitals, in x2c-TZVPPall, plus MP2's change on going to x2c-QZVPPall with added diffuse functions. Hf to Hg instead have cc-pwCVTZ-PP and cc-pwCVQZ-PP, with core potentials. The valence is correlated, with any shells just under it. It isn't extrapolated to a complete basis.", "plane_waves": "Four functionals that are used on metals' surfaces are shown for comparison, and enter no rate. They are PAW single points on the same structures and spins, with 10 Å or more between periodic images, and cutoffs centred on 510 or 570 eV. RPBE has no dispersion, and optB88-vdW is close kin to rev-vdW-DF2, so their agreement shows little.", "thermal_terms": "An ideal gas of rigid rotors with unscaled harmonic vibrations, in one conformer. The entropy of modes under about 100 cm⁻¹ is damped by Grimme's formula. All the methods share these terms, and the spin–orbit shift.", "charges_and_bond_orders": "Intrinsic charges come from the DFT code's own form of intrinsic atomic orbitals, and bond orders are Wiberg–Mayer indices in similar orbitals.", "rates": "A channel with a saddle has transition-state theory's rate, with no tunnelling. One without is a rough ceiling, as no path was calculated: the equilibrium constant, times the rate at which its products would rejoin at every collision of hard spheres 5 Å across. That ceiling and kT/h cap every channel. A barrier to rejoining, a change of spin or the need to line up can make the real rate lower by powers of ten. Each is then slowed to 100 Pa of N2 by Lindemann and Hinshelwood's formula, with strong collisions and harmonic states. They're forward rates alone, and an error of 10 kJ/mol changes one 8-fold at 300 °C. The shared entropies' error can be tenfold too, and isn't in the spread."}, "check_against_measurements": "A check on 9 measured activation energies (of β-hydride elimination from alkyls of B, Al and Ga, and of the decay of SiH4, Si2H6 and GeH4) missed its marks, as only 5 gave a saddle in PBE0. With ωB97M-V added for such saddles, 9 of the same cases give one, and ωB97M-V is off by a mean of 10 kJ/mol (6.3%), and most on Si2H6, whose saddle lies under its products. Its changes between like molecules are 83% off, and too few are clear for a verdict. On 36 measured main-group bond enthalpies (nearly all to H, halogens or alkyls, and none of them to Ga or In), ωB97M-V is off by a mean of 10 kJ/mol (3.1%), and passes the marks that were set beforehand. Against 5 measured rates of silanes' and aluminium alkyls' eliminations at high pressure, the rates were off by a mean factor of 18.1 in ωB97M-V, 19.8 in PBE0-D3(BJ) and 86.0 in r²SCAN-D4. As free-energy barriers, in ωB97M-V, 8 differences between them of over 0.2 eV (0.68 on average) were 29% off, and 100% had the right sign. So ωB97M-V missed our pass mark (tenfold, with differences under 50% off and 85% right in sign). No transition metal's rate was checked, nor the slowing at low pressure.", "searched": {"starts_of_the_molecule": 36, "channels_ranked_by_the_learned_potential": 25, "saddles_sought": 6, "saddles_that_it_found": 5}, "channels": [{"reaction": "Al(C2H5)2(dmap) → AlH(C2H5)(dmap) + C2H4", "how": "H moves from C to Al through a ring of 4 atoms, and the bond between that Al and C breaks", "products_less_the_molecule": {"enthalpy_at_298_K_kJ_per_mol": {"ωB97M-V": 119.6, "PBE0-D3(BJ)": 131.9, "r²SCAN-D4": 124.0, "ωB97M(2)": 118.3, "CCSD(T)": 113.9}, "agreement": "They agree on its sign, and span 18 kJ/mol, or 15% of ωB97M-V's.", "the_same_in_plane_waves": {"rev-vdW-DF2": 110.0, "r²SCAN+rVV10": 125.0, "optB88-vdW": 109.1, "RPBE": 86.6}, "PBE0-D3(BJ)_entropy_at_298_K_and_1_bar_J_per_mol_K": 156}, "saddle": {"notes": "It's the lowest of 32 tries with the learned potential, refined in PBE0-D3(BJ). Only the potential's own saddle, which lies close by, was followed downhill to both sides.", "over_the_molecule": {"enthalpy_at_298_K_kJ_per_mol": {"ωB97M-V": 203.5, "PBE0-D3(BJ)": 197.0, "r²SCAN-D4": 186.0, "ωB97M(2)": 208.8, "CCSD(T)": 208.3}, "agreement": "They agree on its sign, and span 23 kJ/mol, or 11% of ωB97M-V's.", "the_same_in_plane_waves": {"rev-vdW-DF2": 178.8, "r²SCAN+rVV10": 186.0, "optB88-vdW": 181.3, "RPBE": 181.4}, "PBE0-D3(BJ)_entropy_at_298_K_and_1_bar_J_per_mol_K": -9}, "in_PBE0-D3(BJ)": {"imaginary_wavenumber_cm⁻¹": 666, "breaking": [{"bond": "C–H", "length_Å": 1.6, "PBE0_order": 0.34}, {"bond": "Al–C", "length_Å": 2.184, "PBE0_order": 0.35}], "forming": [{"bond": "Al–H", "length_Å": 1.706, "PBE0_order": 0.42}], "atoms_Å": "Al 0.000 0.000 0.000; C 1.753 0.698 -1.100; H 2.259 1.459 -0.522; H 1.303 0.988 -2.039; C 2.025 -0.650 -0.852; H 1.851 -1.387 -1.628; H 0.995 -1.379 0.132; H 2.807 -0.932 -0.157; C 0.171 1.148 1.600; H -0.378 0.756 2.461; H 1.225 1.129 1.900; C -0.258 2.592 1.337; H -1.316 2.656 1.065; H -0.111 3.242 2.206; H 0.300 3.028 0.505; C -3.317 0.977 -1.793; H -3.057 1.291 -2.804; H -4.365 0.666 -1.784; H -3.198 1.836 -1.130; C -2.403 -0.149 -1.352; H -2.547 -0.990 -2.051; O -1.073 0.247 -1.370; C -2.770 -0.621 0.054; H -3.698 -1.209 0.064; H -2.916 0.255 0.694; N -1.647 -1.377 0.607; C -1.471 -2.652 -0.082; H -2.366 -3.279 0.019; H -1.272 -2.483 -1.139; H -0.617 -3.174 0.347; C -1.805 -1.613 2.035; H -2.635 -2.302 2.235; H -0.886 -2.044 2.435; H -1.999 -0.673 2.545"}}, "forward_rate_at_300_°C": {"log10_per_s_in_100_Pa_of_N2": {"ωB97M-V": -5.9, "PBE0-D3(BJ)": -5.3, "r²SCAN-D4": -4.3, "ωB97M(2)": -6.4, "CCSD(T)": -6.3}, "in_ωB97M-V": {"at_high_pressure": {"log10_per_s": -5.9, "Arrhenius_energy_kJ_per_mol": 209, "log10_of_the_prefactor_per_s": 13.1}, "log10_of_the_share_of_10_Pa_of_this_reactant_that_this_step_alone_would_split_at_equilibrium": 0.0}}}, {"reaction": "Al(C2H5)2(dmap) → Al(CH3N(CH2)CH2CH(CH3)O)(C2H5) + C2H6", "how": "H moves from C to C through a ring of 5 atoms, and the bond between that C and Al breaks", "products_less_the_molecule": {"enthalpy_at_298_K_kJ_per_mol": {"ωB97M-V": 95.9, "PBE0-D3(BJ)": 95.4, "r²SCAN-D4": 92.7, "ωB97M(2)": 94.7, "CCSD(T)": 96.1}, "agreement": "They agree on its sign, and span 3 kJ/mol, or 3% of ωB97M-V's.", "the_same_in_plane_waves": {"rev-vdW-DF2": 84.7, "r²SCAN+rVV10": 93.5, "optB88-vdW": 90.1, "RPBE": 45.2}, "PBE0-D3(BJ)_entropy_at_298_K_and_1_bar_J_per_mol_K": 154}, "saddle": {"notes": "It's the lowest of 24 tries with the learned potential, refined in PBE0-D3(BJ). Only the potential's own saddle, which lies close by, was followed downhill to both sides.", "over_the_molecule": {"enthalpy_at_298_K_kJ_per_mol": {"ωB97M-V": 230.3, "PBE0-D3(BJ)": 213.1, "r²SCAN-D4": 206.2, "ωB97M(2)": 233.7, "CCSD(T)": 232.2}, "agreement": "They agree on its sign, and span 28 kJ/mol, or 12% of ωB97M-V's.", "the_same_in_plane_waves": {"rev-vdW-DF2": 201.3, "r²SCAN+rVV10": 205.6, "optB88-vdW": 208.4, "RPBE": 196.9}, "PBE0-D3(BJ)_entropy_at_298_K_and_1_bar_J_per_mol_K": -3}, "in_PBE0-D3(BJ)": {"imaginary_wavenumber_cm⁻¹": 1387, "breaking": [{"bond": "C–H", "length_Å": 1.571, "PBE0_order": 0.33}, {"bond": "Al–C", "length_Å": 2.196, "PBE0_order": 0.27}], "forming": [{"bond": "C–H", "length_Å": 1.396, "PBE0_order": 0.4}], "atoms_Å": "Al 0.000 0.000 0.000; C 1.592 -0.771 -1.301; H 2.474 -1.206 -0.823; H 1.800 0.306 -1.385; C 1.337 -1.344 -2.686; H 0.508 -0.821 -3.167; H 1.064 -2.403 -2.630; H 2.206 -1.267 -3.343; C 0.955 0.935 1.428; H 1.471 0.197 2.054; H 1.758 1.531 0.981; C 0.072 1.830 2.300; H -0.711 1.259 2.805; H 0.640 2.347 3.079; H -0.431 2.596 1.705; C -3.292 0.628 -2.107; H -2.948 1.018 -3.065; H -4.170 0.001 -2.284; H -3.583 1.473 -1.480; C -2.183 -0.154 -1.440; H -1.899 -0.985 -2.106; O -1.070 0.659 -1.203; C -2.662 -0.751 -0.110; H -3.293 -1.635 -0.275; H -3.247 0.002 0.425; N -1.516 -1.083 0.735; C -0.619 -2.124 0.135; H -1.172 -2.789 -0.532; H 0.587 -1.474 -0.633; H -0.175 -2.706 0.942; C -1.900 -1.355 2.108; H -2.495 -2.274 2.175; H -1.006 -1.472 2.721; H -2.483 -0.521 2.503"}}, "forward_rate_at_300_°C": {"log10_per_s_in_100_Pa_of_N2": {"ωB97M-V": -8.1, "PBE0-D3(BJ)": -6.5, "r²SCAN-D4": -5.9, "ωB97M(2)": -8.4, "CCSD(T)": -8.3}, "in_ωB97M-V": {"at_high_pressure": {"log10_per_s": -8.1, "Arrhenius_energy_kJ_per_mol": 234, "log10_of_the_prefactor_per_s": 13.2}, "log10_of_the_share_of_10_Pa_of_this_reactant_that_this_step_alone_would_split_at_equilibrium": 0.0}}}, {"reaction": "Al(C2H5)2(dmap) → Al(CH3NCH2CH(CH3)O)(C2H5)2 + CH3", "how": "a covalent bond breaks", "products_less_the_molecule": {"enthalpy_at_298_K_kJ_per_mol": {"ωB97M-V": 328.0, "PBE0-D3(BJ)": 307.8, "r²SCAN-D4": 275.2, "ωB97M(2)": 334.5, "CCSD(T)": 329.6}, "agreement": "They agree on its sign, and span 59 kJ/mol, or 18% of ωB97M-V's.", "the_same_in_plane_waves": {"rev-vdW-DF2": 294.1, "r²SCAN+rVV10": 277.9, "optB88-vdW": 287.8, "RPBE": 236.8}, "PBE0-D3(BJ)_entropy_at_298_K_and_1_bar_J_per_mol_K": 195}, "ceiling_on_the_forward_rate_at_300_°C": {"log10_per_s_in_100_Pa_of_N2": {"ωB97M-V": -9.9, "PBE0-D3(BJ)": -8.0, "r²SCAN-D4": -5.0, "ωB97M(2)": -10.4, "CCSD(T)": -10.0}, "in_ωB97M-V": {"at_high_pressure": {"log10_per_s": -9.9, "Arrhenius_energy_kJ_per_mol": 324, "log10_of_the_prefactor_per_s": 19.7}, "log10_of_the_share_of_10_Pa_of_this_reactant_that_this_step_alone_would_split_at_equilibrium": -7.9}}}, {"reaction": "Al(C2H5)2(dmap) → Al(CH3N(CH3)CHCH(CH3)O)(C2H5) + C2H6", "how": "H moves from C to C through a ring of 5 atoms, and the bond between that C and Al breaks", "products_less_the_molecule": {"enthalpy_at_298_K_kJ_per_mol": {"ωB97M-V": 158.1, "PBE0-D3(BJ)": 156.8, "r²SCAN-D4": 152.8, "ωB97M(2)": 156.1, "CCSD(T)": 157.8}, "agreement": "They agree on its sign, and span 5 kJ/mol, or 3% of ωB97M-V's.", "the_same_in_plane_waves": {"rev-vdW-DF2": 141.6, "r²SCAN+rVV10": 153.6, "optB88-vdW": 148.5, "RPBE": 101.9}, "PBE0-D3(BJ)_entropy_at_298_K_and_1_bar_J_per_mol_K": 158}, "saddle": {"notes": "It's the lowest of 24 tries with the learned potential, refined in PBE0-D3(BJ). Only the potential's own saddle, which lies close by, was followed downhill to both sides.", "over_the_molecule": {"enthalpy_at_298_K_kJ_per_mol": {"ωB97M-V": 252.4, "PBE0-D3(BJ)": 239.5, "r²SCAN-D4": 233.0, "ωB97M(2)": 254.1, "CCSD(T)": 253.4}, "agreement": "They agree on its sign, and span 21 kJ/mol, or 8% of ωB97M-V's.", "the_same_in_plane_waves": {"rev-vdW-DF2": 224.0, "r²SCAN+rVV10": 232.3, "optB88-vdW": 231.0, "RPBE": 223.2}, "PBE0-D3(BJ)_entropy_at_298_K_and_1_bar_J_per_mol_K": 1}, "in_PBE0-D3(BJ)": {"imaginary_wavenumber_cm⁻¹": 601, "breaking": [{"bond": "C–H", "length_Å": 1.765, "PBE0_order": 0.24}, {"bond": "Al–C", "length_Å": 2.25, "PBE0_order": 0.24}], "forming": [{"bond": "C–H", "length_Å": 1.264, "PBE0_order": 0.54}], "atoms_Å": "Al 0.000 0.000 0.000; C 1.926 -0.309 -0.149; H 2.437 0.649 -0.293; H 2.085 -0.858 -1.084; C 2.571 -1.071 1.009; H 2.127 -2.062 1.137; H 2.452 -0.547 1.962; H 3.644 -1.221 0.864; C -0.046 1.561 1.620; H 0.723 1.076 2.226; H 0.455 2.162 0.850; C -0.933 2.459 2.476; H -1.456 1.872 3.233; H -0.356 3.233 2.982; H -1.695 2.943 1.862; C -3.195 1.326 -0.993; H -3.233 1.658 -2.031; H -4.212 1.107 -0.658; H -2.798 2.139 -0.382; C -2.313 0.102 -0.874; H -2.740 -0.679 -1.529; O -0.993 0.376 -1.358; C -2.170 -0.313 0.574; H -3.103 -0.588 1.074; H -1.010 0.837 1.242; N -1.157 -1.419 0.689; C -1.374 -2.609 -0.140; H -2.307 -3.102 0.150; H -1.434 -2.321 -1.187; H -0.544 -3.308 -0.015; C -1.010 -1.800 2.088; H -1.926 -2.286 2.442; H -0.173 -2.489 2.210; H -0.844 -0.911 2.695"}}, "forward_rate_at_300_°C": {"log10_per_s_in_100_Pa_of_N2": {"ωB97M-V": -9.9, "PBE0-D3(BJ)": -8.7, "r²SCAN-D4": -8.1, "ωB97M(2)": -10.0, "CCSD(T)": -10.0}, "in_ωB97M-V": {"at_high_pressure": {"log10_per_s": -9.9, "Arrhenius_energy_kJ_per_mol": 257, "log10_of_the_prefactor_per_s": 13.5}, "log10_of_the_share_of_10_Pa_of_this_reactant_that_this_step_alone_would_split_at_equilibrium": -1.0}}}, {"reaction": "Al(C2H5)2(dmap) → Al(C2H5)(dmap) + C2H5", "how": "a ligand leaves the metal", "products_less_the_molecule": {"enthalpy_at_298_K_kJ_per_mol": {"ωB97M-V": 351.9, "PBE0-D3(BJ)": 320.6, "r²SCAN-D4": 306.0, "ωB97M(2)": 343.2, "CCSD(T)": 337.4}, "agreement": "They agree on its sign, and span 46 kJ/mol, or 13% of ωB97M-V's.", "the_same_in_plane_waves": {"rev-vdW-DF2": 313.0, "r²SCAN+rVV10": 305.7, "optB88-vdW": 314.9, "RPBE": 275.5}, "PBE0-D3(BJ)_entropy_at_298_K_and_1_bar_J_per_mol_K": 196}, "ceiling_on_the_forward_rate_at_300_°C": {"log10_per_s_in_100_Pa_of_N2": {"ωB97M-V": -11.8, "PBE0-D3(BJ)": -9.0, "r²SCAN-D4": -7.7, "ωB97M(2)": -11.1, "CCSD(T)": -10.5}, "in_ωB97M-V": {"at_high_pressure": {"log10_per_s": -11.8, "Arrhenius_energy_kJ_per_mol": 351, "log10_of_the_prefactor_per_s": 20.2}, "log10_of_the_share_of_10_Pa_of_this_reactant_that_this_step_alone_would_split_at_equilibrium": -8.8}}}, {"reaction": "Al(C2H5)2(dmap) → Al(C2H5)2 + dmap", "how": "a ligand leaves the metal", "products_less_the_molecule": {"enthalpy_at_298_K_kJ_per_mol": {"ωB97M-V": 586.3, "PBE0-D3(BJ)": 541.3, "r²SCAN-D4": 528.1, "ωB97M(2)": 584.4, "CCSD(T)": 593.6}, "agreement": "They agree on its sign, and span 65 kJ/mol, or 11% of ωB97M-V's.", "the_same_in_plane_waves": {"rev-vdW-DF2": 502.9, "r²SCAN+rVV10": 531.8, "optB88-vdW": 511.0, "RPBE": 433.5}, "PBE0-D3(BJ)_entropy_at_298_K_and_1_bar_J_per_mol_K": 233}, "ceiling_on_the_forward_rate_at_300_°C": {"log10_per_s_in_100_Pa_of_N2": {"ωB97M-V": -31.5, "PBE0-D3(BJ)": -27.4, "r²SCAN-D4": -26.2, "ωB97M(2)": -31.4, "CCSD(T)": -32.2}, "in_ωB97M-V": {"at_high_pressure": {"log10_per_s": -31.5, "Arrhenius_energy_kJ_per_mol": 583, "log10_of_the_prefactor_per_s": 21.6}, "log10_of_the_share_of_10_Pa_of_this_reactant_that_this_step_alone_would_split_at_equilibrium": -18.6}}}, {"reaction": "Al(C2H5)2(dmap) → Al(dmap) + CH3CH2CH2CH3", "how": "an elimination", "products_less_the_molecule": {"enthalpy_at_298_K_kJ_per_mol": {"ωB97M-V": 130.8, "PBE0-D3(BJ)": 131.3, "r²SCAN-D4": 144.8, "ωB97M(2)": 126.0, "CCSD(T)": 130.9}, "agreement": "They agree on its sign, and span 19 kJ/mol, or 14% of ωB97M-V's.", "the_same_in_plane_waves": {"rev-vdW-DF2": 110.3, "r²SCAN+rVV10": 145.3, "optB88-vdW": 120.7, "RPBE": 81.0}, "PBE0-D3(BJ)_entropy_at_298_K_and_1_bar_J_per_mol_K": 173}, "saddle": "In 24 tries the learned potential found no saddle that joins these, which doesn't show that there is none. It has no rate."}], "these_channels_together": {"conditions": "10 Pa of the vapour in 100 Pa of N2. In ωB97M-V at 300 °C the fastest is Al(C2H5)2(dmap) → AlH(C2H5)(dmap) + C2H4, which has the rate of its saddle. It's for single molecules, with no oligomer counted.", "fastest_of_them_at_300_°C": "the same in every method", "log10_of_the_forward_rate_per_s": {"100 °C": {"ωB97M-V": -16.1, "PBE0-D3(BJ)": -15.1, "r²SCAN-D4": -13.6, "ωB97M(2)": -16.8, "CCSD(T)": -16.7}, "200 °C": {"ωB97M-V": -9.9, "PBE0-D3(BJ)": -9.2, "r²SCAN-D4": -8.0, "ωB97M(2)": -10.5, "CCSD(T)": -10.4}, "300 °C": {"ωB97M-V": -5.9, "PBE0-D3(BJ)": -5.3, "r²SCAN-D4": -4.2, "ωB97M(2)": -6.4, "CCSD(T)": -6.3}, "400 °C": {"ωB97M-V": -3.1, "PBE0-D3(BJ)": -2.5, "r²SCAN-D4": -1.2, "ωB97M(2)": -3.5, "CCSD(T)": -3.4}}, "spread_across_methods_in_powers_of_ten": {"100 °C": 3.2, "200 °C": 2.5, "300 °C": 2.2, "400 °C": 2.3}, "°C_at_which_the_forward_rate_reaches_0.01_per_s": {"ωB97M-V": 445, "PBE0-D3(BJ)": 420, "r²SCAN-D4": 370, "ωB97M(2)": 465, "CCSD(T)": 460}, "°C_at_which_Al(C2H5)2(dmap) → AlH(C2H5)(dmap) + C2H4_alone_would_split_1%_of_10_Pa_of_its_reactant_at_equilibrium": {"ωB97M-V": 110, "PBE0-D3(BJ)": 150, "r²SCAN-D4": 125, "ωB97M(2)": 110, "CCSD(T)": 95}}, "species": [{"species": "Al(C2H5)2(dmap)", "spin_in_ωB97M-V": "singlet", "in_PBE0-D3(BJ)": {"ligands": [{"ligand": "C2H5", "count": 2, "distances_Å": {"Al–C": [1.975]}, "summed_bond_order": 0.76, "intrinsic_charge_e": -0.42}, {"ligand": "dmap", "count": 1, "distances_Å": {"Al–N": [2.077], "Al–O": [1.758]}, "summed_bond_order": 1.04, "intrinsic_charge_e": -0.3}], "centre's_charge_e": {"intrinsic": 1.14, "Bader": 2.39}, "dipole_moment_D": 4.61, "highest_filled_level_eV": -6.19, "orbital_gap_eV": 5.8, "zero_point_energy_kJ_per_mol": 796.5, "entropy_at_298_K_J_per_mol_K": 527, "atoms_Å": "Al 0.000 0.000 0.000; C 1.624 -0.902 -0.671; H 2.244 -0.134 -1.153; H 1.384 -1.606 -1.477; C 2.454 -1.602 0.407; H 1.902 -2.421 0.883; H 2.733 -0.913 1.208; H 3.381 -2.037 0.021; C 0.258 1.183 1.566; H 0.695 0.616 2.399; H 1.056 1.880 1.273; C -0.942 1.991 2.058; H -1.725 1.352 2.480; H -0.681 2.712 2.839; H -1.406 2.551 1.241; C -3.547 0.974 -1.316; H -3.424 1.475 -2.276; H -4.538 0.513 -1.290; H -3.486 1.727 -0.528; C -2.448 -0.055 -1.136; H -2.547 -0.795 -1.948; O -1.190 0.529 -1.181; C -2.615 -0.779 0.203; H -3.453 -1.487 0.197; H -2.797 -0.034 0.982; N -1.358 -1.471 0.552; C -1.176 -2.665 -0.279; H -1.991 -3.376 -0.110; H -1.156 -2.384 -1.330; H -0.227 -3.138 -0.031; C -1.330 -1.839 1.967; H -2.137 -2.540 2.206; H -0.374 -2.310 2.200; H -1.435 -0.945 2.578"}}, {"species": "Al(C2H5)(dmap)", "spin_in_ωB97M-V": "doublet", "in_PBE0-D3(BJ)": {"ligands": [{"ligand": "C2H5", "count": 1, "distances_Å": {"Al–C": [1.992]}, "summed_bond_order": 0.8, "intrinsic_charge_e": -0.39}, {"ligand": "dmap", "count": 1, "distances_Å": {"Al–N": [2.103], "Al–O": [1.759]}, "summed_bond_order": 1.07, "intrinsic_charge_e": -0.31}], "centre's_charge_e": {"intrinsic": 0.71, "Bader": 1.64}, "atoms_Å": "Al 0.000 0.000 0.000; C 1.403 -0.266 1.390; H 1.119 0.270 2.303; H 1.354 -1.326 1.664; C 2.831 0.087 0.976; H 3.569 -0.189 1.736; H 3.112 -0.417 0.049; H 2.957 1.160 0.798; C 1.955 0.841 -3.318; H 2.097 1.737 -3.929; H 1.839 -0.015 -3.981; H 2.849 0.683 -2.710; C 0.737 0.964 -2.425; H -0.140 1.124 -3.075; O 0.557 -0.182 -1.659; C 0.879 2.166 -1.490; H 0.769 3.122 -2.017; H 1.871 2.134 -1.034; N -0.107 2.062 -0.398; C 0.247 2.918 0.732; H 0.232 3.975 0.445; H 1.241 2.657 1.092; H -0.468 2.762 1.540; C -1.452 2.399 -0.876; H -2.166 2.273 -0.064; H -1.737 1.730 -1.686; H -1.481 3.435 -1.233"}}, {"species": "C2H5", "spin_in_ωB97M-V": "doublet", "in_PBE0-D3(BJ)": {"bond_lengths_Å": {"C–H": [1.08, 1.09, 1.1], "C–C": [1.48]}, "atoms_Å": "C 0.000 0.000 0.000; H -0.534 0.409 0.847; H -0.582 -0.301 -0.861; C 1.445 -0.302 0.085; H 1.968 0.394 0.744; H 1.925 -0.270 -0.895; H 1.629 -1.309 0.488"}}, {"species": "Al(C2H5)2", "spin_in_ωB97M-V": "doublet", "in_PBE0-D3(BJ)": {"ligands": [{"ligand": "C2H5", "count": 2, "distances_Å": {"Al–C": [1.984]}, "summed_bond_order": 0.85, "intrinsic_charge_e": -0.35}], "centre's_charge_e": {"intrinsic": 0.71, "Bader": 1.47}, "atoms_Å": "Al 0.000 0.000 0.000; C -1.220 0.244 1.545; H -0.840 -0.403 2.347; H -2.203 -0.171 1.297; C -1.346 1.685 2.040; H -0.376 2.104 2.318; H -1.764 2.341 1.272; H -1.996 1.764 2.917; C 1.224 1.495 -0.439; H 1.787 1.693 0.484; H 0.583 2.378 -0.569; C 2.173 1.340 -1.622; H 2.839 0.484 -1.492; H 2.802 2.222 -1.766; H 1.628 1.175 -2.554"}}, {"species": "dmap", "spin_in_ωB97M-V": "doublet", "in_PBE0-D3(BJ)": {"bond_lengths_Å": {"C–H": [1.09, 1.1, 1.11], "C–C": [1.53, 1.64], "C–O": [1.32], "C–N": [1.4, 1.44]}, "atoms_Å": "C 0.000 0.000 0.000; H -0.918 -0.190 -0.556; H -0.071 -0.515 0.960; H 0.838 -0.411 -0.568; C 0.158 1.503 0.215; H 0.335 2.015 -0.752; O -0.798 2.058 0.932; C 1.579 1.681 1.003; H 1.490 1.083 1.910; H 2.307 1.230 0.324; N 1.940 2.998 1.321; C 1.183 3.570 2.401; H 1.536 4.580 2.611; H 0.110 3.595 2.144; H 1.299 2.962 3.299; C 2.140 3.880 0.199; H 1.192 4.170 -0.277; H 2.645 4.788 0.532; H 2.767 3.392 -0.548"}}, {"species": "Al(CH3NCH2CH(CH3)O)(C2H5)2", "spin_in_ωB97M-V": "doublet", "in_PBE0-D3(BJ)": {"ligands": [{"ligand": "C2H5", "count": 2, "distances_Å": {"Al–C": [1.981]}, "summed_bond_order": 0.74, "intrinsic_charge_e": -0.4}, {"ligand": "CH3NCH2CH(CH3)O", "count": 1, "distances_Å": {"Al–N": [1.985], "Al–O": [1.768]}, "summed_bond_order": 1.1, "intrinsic_charge_e": -0.34}], "centre's_charge_e": {"intrinsic": 1.13, "Bader": 2.39}, "atoms_Å": "Al 0.000 0.000 0.000; C 0.814 1.471 1.048; H 1.627 1.921 0.465; H 0.063 2.266 1.139; C 1.316 1.078 2.436; H 0.517 0.635 3.037; H 2.116 0.334 2.380; H 1.712 1.926 3.004; C -0.609 0.344 -1.851; H 0.136 0.952 -2.378; H -1.501 0.979 -1.791; C -0.929 -0.917 -2.652; H -0.036 -1.530 -2.812; H -1.343 -0.700 -3.642; H -1.654 -1.546 -2.128; C 2.704 -1.421 -0.688; H 2.955 -0.448 -1.105; H 2.767 -2.181 -1.477; H 3.449 -1.692 0.071; N 1.402 -1.401 -0.116; C 0.901 -2.612 0.448; H 0.464 -3.197 -0.381; H 1.697 -3.220 0.894; C -0.237 -2.251 1.425; H 0.241 -1.956 2.375; C -1.127 -3.447 1.687; H -1.903 -3.177 2.403; H -0.561 -4.290 2.092; H -1.614 -3.759 0.760; O -0.954 -1.193 0.889"}}, {"species": "CH3", "spin_in_ωB97M-V": "doublet", "in_PBE0-D3(BJ)": {"bond_lengths_Å": {"C–H": [1.08]}, "atoms_Å": "C 0.000 0.000 0.000; H 0.208 0.568 0.894; H -0.318 -1.029 0.076; H 0.110 0.460 -0.970"}}, {"species": "AlH(C2H5)(dmap)", "spin_in_ωB97M-V": "singlet", "in_PBE0-D3(BJ)": {"ligands": [{"ligand": "C2H5", "count": 1, "distances_Å": {"Al–C": [1.973]}, "summed_bond_order": 0.77, "intrinsic_charge_e": -0.42}, {"ligand": "dmap", "count": 1, "distances_Å": {"Al–N": [2.066], "Al–O": [1.755]}, "summed_bond_order": 1.03, "intrinsic_charge_e": -0.31}, {"ligand": "H", "count": 1, "distances_Å": {"Al–H": [1.6]}, "summed_bond_order": 0.87, "intrinsic_charge_e": -0.27}], "centre's_charge_e": {"intrinsic": 0.99, "Bader": 2.38}, "atoms_Å": "Al 0.000 0.000 0.000; C 0.682 0.004 -1.851; H 0.985 1.039 -2.057; H -0.143 -0.177 -2.553; C 1.853 -0.928 -2.161; H 2.253 -0.790 -3.170; H 2.677 -0.776 -1.460; H 1.571 -1.984 -2.084; C 2.617 -2.080 2.022; H 3.162 -1.394 2.670; H 2.632 -3.074 2.477; H 3.134 -2.123 1.061; C 1.200 -1.578 1.825; H 0.713 -1.550 2.814; O 1.186 -0.311 1.256; C 0.417 -2.539 0.925; H 0.148 -3.470 1.438; H 1.035 -2.787 0.059; N -0.792 -1.862 0.415; C -1.804 -1.734 1.469; H -1.399 -1.163 2.302; H -2.115 -2.723 1.822; H -2.666 -1.197 1.077; C -1.355 -2.567 -0.736; H -0.607 -2.634 -1.525; H -2.214 -2.013 -1.116; H -1.679 -3.576 -0.458; H -1.192 1.007 0.355"}}, {"species": "C2H4", "spin_in_ωB97M-V": "singlet", "in_PBE0-D3(BJ)": {"bond_lengths_Å": {"C–H": [1.08], "C–C": [1.32]}, "atoms_Å": "C 0.000 0.000 0.000; H 0.339 -0.491 0.905; H 0.673 0.726 -0.442; C -1.177 -0.274 -0.539; H -1.516 0.216 -1.444; H -1.849 -1.000 -0.097"}}, {"species": "Al(CH3N(CH2)CH2CH(CH3)O)(C2H5)", "spin_in_ωB97M-V": "singlet", "in_PBE0-D3(BJ)": {"ligands": [{"ligand": "C2H5", "count": 1, "distances_Å": {"Al–C": [1.952]}, "summed_bond_order": 0.82, "intrinsic_charge_e": -0.36}, {"ligand": "CH3N(CH2)CH2CH(CH3)O", "count": 1, "distances_Å": {"Al–C": [1.953], "Al–N": [2.002], "Al–O": [1.737]}, "summed_bond_order": 1.74, "intrinsic_charge_e": -0.81}], "centre's_charge_e": {"intrinsic": 1.18, "Bader": 2.37}, "atoms_Å": "Al 0.000 0.000 0.000; C 0.138 -0.342 1.917; H -0.200 -1.363 2.119; H -0.570 0.306 2.446; C 1.547 -0.130 2.476; H 2.268 -0.814 2.020; H 1.908 0.885 2.291; H 1.593 -0.295 3.556; C 1.146 1.149 -1.086; H 2.017 1.581 -0.596; H 0.920 1.705 -1.996; N 1.433 -0.311 -1.363; C 2.832 -0.685 -1.373; H 3.308 -0.347 -0.453; H 2.926 -1.771 -1.433; H 3.358 -0.235 -2.224; C 0.697 -0.837 -2.513; H 0.879 -1.915 -2.544; H 1.072 -0.396 -3.447; C -0.815 -0.579 -2.374; H -1.014 0.446 -2.720; C -1.597 -1.534 -3.249; H -1.438 -2.562 -2.916; H -2.662 -1.314 -3.177; H -1.296 -1.452 -4.296; O -1.206 -0.705 -1.033"}}, {"species": "C2H6", "spin_in_ωB97M-V": "singlet", "in_PBE0-D3(BJ)": {"bond_lengths_Å": {"C–H": [1.09], "C–C": [1.52]}, "atoms_Å": "C 0.000 0.000 0.000; H -0.835 0.075 -0.699; H 0.750 -0.650 -0.455; H 0.440 0.995 0.092; C -0.451 -0.534 1.348; H -0.893 -1.528 1.256; H -1.201 0.117 1.803; H 0.384 -0.609 2.047"}}, {"species": "Al(CH3N(CH3)CHCH(CH3)O)(C2H5)", "spin_in_ωB97M-V": "singlet", "in_PBE0-D3(BJ)": {"ligands": [{"ligand": "C2H5", "count": 1, "distances_Å": {"Al–C": [1.951]}, "summed_bond_order": 0.83, "intrinsic_charge_e": -0.35}, {"ligand": "CH3N(CH3)CHCH(CH3)O", "count": 1, "distances_Å": {"Al–C": [1.94], "Al–N": [2.004], "Al–O": [1.745]}, "summed_bond_order": 1.69, "intrinsic_charge_e": -0.81}], "centre's_charge_e": {"intrinsic": 1.16, "Bader": 2.36}, "atoms_Å": "Al 0.000 0.000 0.000; C -1.539 0.596 -1.041; H -1.894 -0.269 -1.614; H -2.346 0.813 -0.331; C -1.331 1.790 -1.971; H -0.580 1.582 -2.737; H -0.995 2.676 -1.426; H -2.251 2.067 -2.493; C 1.278 -0.614 3.029; H 0.540 0.178 3.177; H 0.932 -1.510 3.545; H 2.224 -0.296 3.475; C 1.443 -0.909 1.556; H 2.220 -1.679 1.441; O 0.225 -1.419 0.991; C 1.739 0.369 0.777; H 2.525 1.020 1.151; N 1.879 0.039 -0.695; C 2.739 -1.080 -1.058; H 3.773 -0.899 -0.741; H 2.719 -1.213 -2.141; H 2.375 -1.994 -0.594; C 2.236 1.236 -1.436; H 2.157 1.054 -2.509; H 3.262 1.549 -1.206; H 1.565 2.051 -1.160"}}, {"species": "Al(dmap)", "spin_in_ωB97M-V": "singlet", "in_PBE0-D3(BJ)": {"ligands": [{"ligand": "dmap", "count": 1, "distances_Å": {"Al–N": [2.298], "Al–O": [1.754]}, "summed_bond_order": 1.12, "intrinsic_charge_e": -0.35}], "centre's_charge_e": {"intrinsic": 0.35, "Bader": 0.9}, "atoms_Å": "Al 0.000 0.000 0.000; C 1.463 3.261 1.800; H 1.332 3.791 2.747; H 1.549 3.997 1.001; H 2.394 2.692 1.841; C 0.298 2.332 1.520; H -0.616 2.946 1.478; O 0.464 1.663 0.310; C 0.148 1.296 2.631; H 1.135 0.875 2.843; H -0.236 1.743 3.558; N -0.704 0.198 2.178; C -0.543 -0.997 2.990; H 0.504 -1.302 2.989; H -0.863 -0.831 4.027; H -1.136 -1.808 2.565; C -2.106 0.588 2.106; H -2.691 -0.238 1.699; H -2.223 1.447 1.446; H -2.501 0.848 3.096"}}, {"species": "CH3CH2CH2CH3", "spin_in_ωB97M-V": "singlet", "in_PBE0-D3(BJ)": {"bond_lengths_Å": {"C–H": [1.09, 1.1], "C–C": [1.52]}, "atoms_Å": "C 0.000 0.000 0.000; H -0.063 -0.921 0.585; H -0.986 0.469 0.013; H 0.693 0.669 0.517; C 0.469 -0.283 -1.416; H -0.256 -0.929 -1.923; H 0.494 0.649 -1.991; C 1.840 -0.938 -1.469; H 2.565 -0.292 -0.962; H 1.814 -1.870 -0.895; C 2.308 -1.221 -2.885; H 1.616 -1.890 -3.402; H 3.294 -1.690 -2.898; H 2.372 -0.300 -3.470"}}], "relaxed_again_in_plane_waves": {"method": "From the same search, relaxed in rev-vdW-DF2 with the spin held, and with vibrations by finite differences. Its entropy is harmonic, at 1 bar, with softer modes raised to 50 cm⁻¹.", "species": [{"species": "Al(C2H5)2(dmap)", "in_rev-vdW-DF2": {"spin": "singlet", "entropy_at_298_K_J_per_mol_K": 543, "wavenumbers_cm⁻¹_(imaginary_as_negative)": "50 63 71 84 115 127 147 149 181 196 211 224 232 244 249 276 295 312 334 385 411 470 481 508 544 555 607 636 698 820 843 889 901 905 928 934 935 976 981 990 1012 1065 1084 1087 1121 1166 1174 1180 1185 1213 1219 1232 1256 1294 1321 1341 1351 1360 1361 1393 1400 1403 1414 1428 1433 1437 1442 1446 1448 1449 1455 1456 1460 1463 2806 2888 2903 2905 2906 2909 2916 2918 2922 2934 2937 2950 2952 2976 2979 2985 3004 3007 3020 3028 3049 3058"}}]}, "run_times": ["search over shapes, conformers and spins, with the learned potential OrbMol-v2, 6 runs (26 to 34 atoms): 106 to 317 s each on 16 vCPUs (AMD EPYC, Intel Xeon).", "rev-vdW-DF2 relaxations and vibrations in plane waves, in the DFT code (34 atoms): 2,050 s on 16 vCPUs (AMD EPYC).", "single points in four functionals in plane waves, in the DFT code, 9 runs (26 to 34 atoms): 104 to 197 s each on 16 vCPUs (AMD EPYC).", "PBE0-D3(BJ) relaxations and vibrations, in the DFT code, 3 runs (28 to 34 atoms): 186 to 402 s each on 16 vCPUs (AMD EPYC).", "single points in four functionals, with PBE0's charges and bond orders, in the DFT code, 6 runs (28 to 34 atoms): 109 to 200 s each on 16 vCPUs (AMD EPYC).", "survey of the ways to fall apart, with the learned potential OrbMol-v2 (34 atoms): 95 s on 16 vCPUs (Intel Xeon).", "CCSD(T) in a triple-zeta basis, and MP2 in a quadruple-zeta one, in the DFT code, 2 runs (28 to 34 atoms): 29 to 70 s each on one H200.", "PBE0-D3(BJ) relaxations and vibrations, in the DFT code, 5 runs (19 to 27 atoms): 101 to 616 s each on 8 vCPUs (AMD EPYC).", "single points in four functionals, with PBE0's charges and bond orders, in the DFT code, 5 runs (19 to 27 atoms): 98 to 195 s each on 8 vCPUs (AMD EPYC).", "CCSD(T) in a triple-zeta basis, and MP2 in a quadruple-zeta one, in the DFT code, 7 runs (26 to 34 atoms): 28 to 126 s each on one H100.", "single points in four functionals in plane waves, in the DFT code, 9 runs (4 to 27 atoms): 52 to 285 s each on 8 vCPUs (AMD EPYC).", "search over shapes, conformers and spins, with the learned potential OrbMol-v2, 8 runs (4 to 20 atoms): 13 to 123 s each on 4 vCPUs (AMD EPYC, Intel Xeon).", "PBE0-D3(BJ) relaxations and vibrations, in the DFT code, 6 runs (4 to 15 atoms): 8 to 181 s each on 4 vCPUs (AMD EPYC).", "single points in four functionals, with PBE0's charges and bond orders, in the DFT code, 6 runs (4 to 15 atoms): 8 to 95 s each on 4 vCPUs (AMD EPYC).", "CCSD(T) in a triple-zeta basis, and MP2 in a quadruple-zeta one, in the DFT code, 4 runs (4 to 8 atoms): 4 to 9 s each on 4 vCPUs (AMD EPYC).", "CCSD(T) in a triple-zeta basis, and MP2 in a quadruple-zeta one, in the DFT code, 3 runs (14 to 20 atoms): 16 to 413 s each on 16 vCPUs (AMD EPYC).", "CCSD(T) in a triple-zeta basis, and MP2 in a quadruple-zeta one, in the DFT code, in which at least one calculation stopped for want of memory (19 atoms): 86 s on 16 vCPUs (AMD EPYC).", "CCSD(T) in a triple-zeta basis, and MP2 in a quadruple-zeta one, in the DFT code (19 atoms): 698 s on 32 vCPUs (AMD EPYC).", "search for a saddle point, with the learned potential OrbMol-v2, 6 runs (34 atoms): 462 to 1,234 s each on 16 vCPUs (AMD EPYC, Intel Xeon).", "PBE0-D3(BJ) saddle search and vibrations, in the DFT code, 3 runs (34 atoms): 178 to 217 s each on 16 vCPUs (AMD EPYC).", "single points in four functionals in plane waves, in the DFT code, in which at least one calculation stopped for want of memory, 2 runs (26 atoms): 119 to 139 s each on 8 vCPUs (AMD EPYC)."]}